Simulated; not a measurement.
{"formula": "Sc2ZrRh", "space_group": "P4/mmm", "property": "optical response and colour of a metal", "method": {"name": "r²SCAN", "program": "dft", "known_error": "In our tests on 21 metals, its reflectance near 633 nm missed the measured one by 4 percentage points in the median, but by 19 to 28 in copper, TiN and AuAl₂, and in an earlier test by 38 in VN."}, "notes": ["The spectrum is that of independent particles, without local fields or spin–orbit coupling. The free electrons' damping isn't calculated, but taken as 0.1 eV. The transitions between bands are smeared by 0.1 eV, and their lifetimes, which would smooth peaks and dips, are left out.", "A reflectance is a flat surface's at normal incidence, and the colour is that of its mirror reflection in daylight. They and ε are means over polarisations. The film is free-standing and has that mean ε, and the sunlight is AM1.5G. The sphere is far smaller than the wavelength, and a value for a range is a mean over photon energy.", "These are the figures of the magnetic order that is given, and can change much with that order. The plasma energy and colour can be far off if the moments are false.", "The lowest plasmon is taken as the first energy at which ε₁ rises through zero with an ε₂ under 2, or under 5 if that zero is sharp. The strongest peak of energy loss can lie far higher. Over 8 eV ε₁ often grazes zero, so the plasmon can be many eV wide, and another zero could have counted. Its energy hasn't been tested against measurement."], "caution": "The crystal's structure or ground state is in some doubt; see the notes after the results.", "values": {"unscreened_plasma_energy_of_free_electrons_eV": 3.35, "least_unscreened_plasma_energy_over_polarisations_eV": 2.65, "polarisation_of_plasmon_and_onset": "across c", "lowest_plasmon_eV": 8.65, "interband_onset_eV": null, "reflectance_percent": {"450 nm": 52, "550 nm": 54, "633 nm": 54, "650 nm": 53}, "permittivity_at_633_nm": {"ε1": -0.88, "ε2": 19}, "interband_ε2": {"0.5 eV": 113, "0.75 eV": 42, "1 eV": 30, "1.25 eV": 26, "1.5 eV": 20, "2 eV": 19, "3 eV": 9.8, "5 eV": 8.1}, "plasmonic_quality_−ε1/ε2_at_633_nm": 0.05, "colour_CIELAB": {"L*": 78, "a*": 1, "b*": 3, "C*": 3}, "sunlight_absorbed_by_an_opaque_piece_percent": 41, "daylight_through_a_10_nm_film_percent": 26, "width_of_hyperbolic_range_eV": 0.0, "absorption_of_a_small_sphere_in_water_um2_per_um3": {"400 to 700 nm": 19, "700 to 1350 nm": 6.2}, "mean_interband_ε2_from_800_to_2500_nm": 38}, "structure": {"cell": {"a": 3.236, "c": 7.705}, "sites": [["Sc", "2g", 0, 0, 0.2955], ["Zr", "1c", 0.5, 0.5, 0], ["Rh", "1d", 0.5, 0.5, 0.5]], "relaxed_in": "r²SCAN", "starting_structure": "a calculated one from the Alexandria database"}, "ground_state": {"method": "r²SCAN", "program": "dft", "energy_above_hull_meV_per_atom": 67, "magnetic_order": "antiferromagnetic"}, "notes_on_the_results": {"notes": ["The free electrons' plasma energy is 3.35 eV (3.7 across c and 2.7 along c). The plasmon is given for light polarised across c, where the crystal conducts best. That polarisation's ε₁ first rises through zero at 1.80 eV, but with an ε₂ of 16 that is too damped to count as a plasmon. The lowest zero that is sharp, or has little loss, is the plasmon at 8.65 eV.", "Up to 8 eV, the mean ε₂ of the transitions between bands has a local peak of 16 at 4.5 eV. For light polarised across c, the ε₂ of the transitions between bands is already over 1 at 0.3 eV, the lowest energy that is looked at, so no onset is given. A clear window, in which it stays under 1 just above the plasmon, is looked for only where the plasmon lies under 5 eV.", "At 633 nm, depending on the polarisation, it reflects 52% across c and 57% along c, a contrast of 5 points.", "The absorption of a small sphere of it in water has no strong, clear peak between 0.5 and 5 eV, but rises to 61 μm² per μm³ by 5 eV. The sphere's plasmon needs ε₁ near −3.5 and a small ε₂.", "From 0.76 eV to 1.35 eV, ε₁ is negative for one polarisation and positive for another, and that is the widest of several such stretches. But to count as hyperbolic it has to be larger in size than ε₂ in both, and no such range is 0.05 eV wide. Within that stretch it comes nearest at 0.88 eV, where ε is −32 + 36i across c and 6.1 + 39i along c.", "The remaining notes are on the crystal's structure and ground state.", "DFT often gives a metal weak moments that the real one lacks, so this one's may not be real."]}, "run_times": {"this_property": ["r²SCAN single point with independent-particle optics (4 atoms, 2,700 k-points, 1,350-point k-mesh for the optics, 71 bands, k·p interpolation between the k-points, spin-polarised): 3.2 min on 4 vCPUs (Intel Xeon)."]}}